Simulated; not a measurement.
{"formula": "SrZnOSe", "space_group": "P6_3mc", "property": "Raman spectrum", "method": {"name": "harmonic modes at Γ, from force constants, Born charges and Raman tensors by perturbation theory in r²SCAN, with Placzek's formula for a powder's areas at 532 nm and 300 K, off resonance", "program": "The DFT code, with our own scripts for the modes, their symmetries and their areas", "known_error": "In our tests on 40 insulators, half of 110 measured Raman lines were met within 1.4%, and nine in ten within 7%; the line of largest area was the one that is measured strongest in 8 of 10 crystals (whose spectra we took from memory), and no efficiency was set against a measured one."}, "notes": ["Strongest means of largest area. Widths aren't calculated, and a narrow line may stand taller.", "Only a few kinds of bond are examined in naming a mode's motion, so it may also stretch others.", "Polar modes are given at their transverse frequencies, with only the Raman area that is scattered within about 15 cm⁻¹ of those. Their longitudinal and oblique waves scatter at other frequencies, and are left out of the lines, the total and the shares.", "The remaining notes are on the crystal's structure and ground state.", "The gap in r²SCAN is typically 20 to 30% too narrow, by our tests."], "caution": "Some of these results are doubtful; see the notes after them.", "values": {"lines_allowed_by_symmetry": 10, "strongest_line_cm-1": 167, "strongest_line_percent_of_area": 26, "strongest_line_efficiency_1e-9_per_cm_per_sr": 80, "total_efficiency_1e-9_per_cm_per_sr": 300, "lines": [{"frequency_cm-1": 54, "symmetry": "E2", "area_percent_of_strongest": 18, "kinetic_energy_and_motion": "Zn 36%, Se 34%, Sr 26%"}, {"frequency_cm-1": 75, "symmetry": "E2", "area_percent_of_strongest": 87, "kinetic_energy_and_motion": "Sr 63%, Se 18%"}, {"frequency_cm-1": 92, "symmetry": "E1", "area_percent_of_strongest": 63, "kinetic_energy_and_motion": "Sr 53%, Zn 22%, Se 20%"}, {"frequency_cm-1": 129, "symmetry": "A1", "area_percent_of_strongest": 46, "kinetic_energy_and_motion": "Sr 54%, Se 45%"}, {"frequency_cm-1": 167, "symmetry": "E1", "area_percent_of_strongest": 14, "kinetic_energy_and_motion": "Zn 52%, Se 48%; stretches Zn–Se"}, {"frequency_cm-1": 167, "symmetry": "E2", "area_percent_of_strongest": 100, "kinetic_energy_and_motion": "Zn 52%, Se 48%; stretches Zn–Se"}, {"frequency_cm-1": 199, "symmetry": "A1", "area_percent_of_strongest": 13, "kinetic_energy_and_motion": "Zn 60%, Se 23%; shifts ZnO groups"}, {"frequency_cm-1": 327, "symmetry": "E1", "area_percent_of_strongest": 20, "kinetic_energy_and_motion": "O 88%; turns ZnO groups"}, {"frequency_cm-1": 329, "symmetry": "E2", "area_percent_of_strongest": 13, "kinetic_energy_and_motion": "O 89%; turns ZnO groups"}, {"frequency_cm-1": 537, "symmetry": "A1", "area_percent_of_strongest": 7, "kinetic_energy_and_motion": "O 86%; stretches Zn–O"}], "optical_modes_by_where_symmetry_allows_them": {"Raman": "4E2", "Raman and infrared": "3A1 + 3E1", "neither Raman nor infrared": "4B1"}, "mean_electronic_permittivity": 4.8}, "structure": {"cell": {"a": 4.019, "c": 11.812}, "sites": [["Sr", "2b", "1/3", "2/3", 0], ["Zn", "2a", 0, 0, 0.2188], ["O", "2a", 0, 0, 0.059], ["Se", "2b", "1/3", "2/3", 0.298]], "relaxed_in": "r²SCAN", "starting_structure": "a calculated one, made by putting other elements into a structure from the Materials Project or the Crystallography Open Database and relaxing it with the learned potential PET-OMat"}, "ground_state": {"method": "r²SCAN", "program": "dft", "energy_above_hull_meV_per_atom": 0, "magnetic_order": "none"}, "notes_on_the_results": {"notes": ["The line at 75 cm⁻¹ is 87% as strong as the strongest, so a small error could make them change places.", "With a least direct gap of only 2.64 eV in r²SCAN, the Raman strengths are rough, and in our test a gap of 1.2 eV gave ZnO the wrong strongest line. They grow fast as a gap narrows, so any error in the gap shows in them, and a laser of 2.33 eV that is near the real gap, or above it, gives other strengths, by resonance.", "A separate calculation of its harmonic spectrum, by frozen waves, found no imaginary mode at its own wavevectors."]}, "run_times": {"this_property": ["r²SCAN DFPT Γ-point phonons, permittivity and Born charges with their ground state (8 atoms, 147 k-points, further k-points of its own for the field's response): 37 s on 16 vCPUs (AMD EPYC).", "r²SCAN DFPT Raman tensors and χ⁽²⁾ with their ground state (8 atoms, 72 k-points, 484-point k-mesh for the density and further k-points of its own for the field's response): 94 s on 16 vCPUs (AMD EPYC).", "Together these used 35 vCPU-minutes."]}}